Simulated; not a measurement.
{"formula": "MgHgZn2S4", "space_group": "I-42m", "property": "band gap under pressure", "method": {"name": "r²SCAN, from cells of slightly less and more volume with the shape and atoms relaxed, at 0 K", "program": "dft", "known_error": "In our tests of r²SCAN on nine mostly stiff crystals without moments, the gap's dE/d ln V was on average 1.0 eV from the measured one and its dE/dP 7 meV per GPa, though a soft crystal's error per GPa can be many times that."}, "notes": ["The slopes leave out spin–orbit coupling, which can change them.", "The remaining notes are on the crystal's structure and ground state.", "The gap in r²SCAN is typically 20 to 30% too narrow, by our tests."], "structure": {"cell": {"a": 5.544, "c": 11.337}, "sites": [["Mg", "2a", 0, 0, 0], ["Hg", "2b", 0, 0, 0.5], ["Zn", "4d", 0, 0.5, 0.25], ["S", "8i", 0.2406, 0.2406, 0.1358]], "relaxed_in": "r²SCAN", "starting_structure": "a calculated one from the Alexandria database"}, "values": {"gap_slope_with_pressure_meV_per_GPa": 50.6, "gap_slope_with_log_volume_eV": -3.44, "least_direct_gap_slope_with_log_volume_eV": -3.44, "hydrostatic_bulk_modulus_GPa": 68.0}, "ground_state": {"method": "r²SCAN", "program": "dft", "energy_above_hull_meV_per_atom": 31, "band_gap_eV": 2.06, "band_gap_with_spin_orbit_eV": 2.05, "magnetic_order": "none"}, "notes_on_the_results": {"notes": ["With 2% less and more volume (steps of 0.02 in ln V), and the shape and atoms relaxed, the pressure changes by +1.42 and −1.30 GPa, which is a bulk modulus of 68.0 GPa. Each 1% of volume changes a by 0.37% and c by 0.27%.", "The r²SCAN gap changes by +69 meV when squeezed and by −68 meV when stretched, so dE/d ln V is −3.44 eV and dE/dP is 50.6 meV per GPa.", "The gap stays direct, so the least direct gap has nearly the same slope."]}, "run_times": {"this_property": ["r²SCAN relaxation in a fixed cell, 5 runs (8 atoms, 245 k-points): from 9 s (1 step) to 13 s (2 steps) on 4 vCPUs (AMD EPYC), summing to 58 s.", "r²SCAN single point with band energies, 3 runs (8 atoms, 75 k-points, bands at 40 k-points): 7 to 8 s each on 4 vCPUs (AMD EPYC), summing to 23 s.", "Together these used 5.4 vCPU-minutes."]}}